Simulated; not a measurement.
{"formula": "RbMg(CO3)F", "space_group": "P-62m", "property": "surface energy and band edges", "of": {"face": "(0 0 0 1)", "terminations": ["RbF, with MgCO3 at 1.97 Å beneath it as cut", "MgCO3, with RbF at 1.97 Å beneath it as cut"]}, "method": {"name": "r²SCAN on a slab, with HSE06 for the band edges that are marked so", "program": "dft", "known_error": "In our tests on ten faces, ionisation energies were on average 0.4 eV off in HSE06 and 0.8 in r²SCAN, and up to 1.1 and 1.7 too low (MgO), and seven faces' affinities 0.3 and 0.4 eV off on average, and up to 0.9 and 1.2; the surface energy is untested."}, "notes": ["The band edges are the crystal's own, and leave out the face's states in the gap, which either side may hold.", "The cut breaks 21.3 Rb–O (2.94 to 3.16 Å) and 4.3 Mg–F (1.97 Å) bonds per nm², for the two new faces together.", "The slab's two sides differ, so its energy and stress are their means, and any pair of numbers is in the order of the terminations.", "The slab is bare and stoichiometric. A learned potential (PET-OMat) chose its cut and starting positions, from which r²SCAN relaxed it, with its middle held. A reconstruction may have been missed.", "The remaining notes are on the crystal's structure and ground state.", "The gap in r²SCAN is typically 20 to 30% too narrow, by our tests."], "values": {"mean_surface_energy_J_per_m2": 0.47, "ionisation_energy_eV": [4.76, 6.27], "electron_affinity_eV": [-0.82, 0.69], "ionisation_energy_hse06_eV": [5.69, 7.19], "electron_affinity_hse06_eV": [-1.09, 0.41], "filled_surface_states_above_valence_top_eV": 0.37, "mean_tensile_surface_stress_averaged_over_directions_N_per_m": 1.1, "outer_atoms_move_out_from_slab_middle_A": [{"Rb": -0.05, "F": -0.02}, {"Mg": -0.09, "C": {"least": 0.07, "greatest": 0.23}, "O": {"least": 0.04, "greatest": 0.23}}]}, "structure": {"cell": {"a": 9.017, "c": 3.934}, "sites": [["Rb", "3f", 0.3846, 0, 0], ["Mg", "3g", 0.7211, 0, 0.5], ["C", "1b", 0, 0, 0.5], ["C", "2d", "1/3", "2/3", 0.5], ["O", "3g", 0.1425, 0, 0.5], ["O", "6k", 0.2012, 0.6849, 0.5], ["F", "3f", 0.7233, 0, 0]], "relaxed_in": "r²SCAN", "starting_structure": "a measured one from the Crystallography Open Database", "slab": {"atoms": 105, "thickness_A": 19.7, "surface_cell": {"a": 9.02, "b": 9.02, "gamma": 120.0}}}, "ground_state": {"method": "r²SCAN", "program": "dft", "energy_above_hull_meV_per_atom": 0, "magnetic_order": "none"}, "notes_on_the_results": {"notes": ["The slab's lowest empty level lies 1.1 eV below the crystal's conduction band. It isn't counted as a state of the face, since it is bound by under 0.7 eV, if at all, and so probably spreads into the vacuum."]}, "run_times": {"this_property": ["The learned potential PET-OMat, first guess at the structure, which DFT may not use (21 atoms): 8 s on 4 vCPUs (AMD EPYC).", "The learned potential PET-OMat, screening and relaxations of candidate slabs, 3 runs (at most 128 atoms): from 2.6 min (1 face) to 14 min (9 faces) on 16 vCPUs (AMD EPYC), summing to 27 min.", "r²SCAN single point, 8 runs (cell with vacuum): from 20 s (63 atoms, 9 k-points) to 52 s (105 atoms, 12 k-points) on 16 vCPUs (AMD EPYC), summing to 4.4 min.", "r²SCAN single point, 6 runs: from 10 s (21 atoms, 63 k-points) to 38 s (63 atoms, 4 k-points, cell with vacuum) on 4 vCPUs (AMD EPYC), summing to 2.4 min.", "r²SCAN relaxation in a fixed cell, 6 runs (cell with vacuum): from 21 s (63 atoms, 4 k-points, 7 steps) to 73 s (105 atoms, 10 k-points, 5 steps) on 16 vCPUs (AMD EPYC), summing to 3.6 min.", "r²SCAN single point with band energies, 3 runs (cell with vacuum): from 52 s (105 atoms, 9 k-points, bands at 6 k-points) to 82 s (105 atoms, 12 k-points, bands at 21 k-points) on 16 vCPUs (AMD EPYC), summing to 3.2 min.", "r²SCAN single point with band energies, 2 runs (21 atoms, bands at 1 k-point): 8 s (20 k-points) and 11 s (54 k-points) on 4 vCPUs (AMD EPYC).", "HSE06 single point with band energies (21 atoms, 20 k-points, bands at 1 k-point): 15 s on 16 vCPUs (AMD EPYC).", "HSE06 single point, 3 runs (cell with vacuum): from 46 s to 85 s (both of those: 63 atoms, 4 k-points) on 16 vCPUs (AMD EPYC), summing to 3.4 min.", "Together these used 11 vCPU-hours.", "These runs were for 3 cuts of its faces together."]}}